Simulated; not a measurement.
{"formula": "MoPd4Pt", "space_group": "P2/m", "property": "orbital make-up of the electronic states", "method": {"name": "r²SCAN, with Löwdin's projections of the states", "program": "our DFT code", "known_error": "In our tests on 61 crystals, our DFT code and VASP agreed within 0.05 eV on a centre and 1 point on a share nine times in ten, but another choice of orbitals often changes a share by 10 to 60% of itself, and typically moves a centre by 0.1 eV, or by 0.3 for an early metal's d and 0.7 for a metal's p."}, "notes": ["Our DFT code projects the states on free atoms' orbitals, made orthogonal by Löwdin's method, and our own script averages over energy, so counts and shares are approximate.", "A shell's centre is the mean energy of the middle 80% of its filled states, over all its element's atoms, and its marks are the means around their 10% and 90% points. Its count includes its share of the bonds, so a formally empty shell has one too.", "Energies are from the Fermi level, and states are counted down to −12 eV, or −17 for Mo 4d. A shell may have gaps between its marks, so its centre is a mean and needn't be a level. Weight in a distant band can pull a mark far out, and the centre too.", "Densities of states are of both spins, and are converged to about 5%, except beside narrow peaks and in dips. Those at the Fermi level are averaged over about 0.1 eV, so beside a steep edge they take in its tail.", "The rest of the states lies in shells that aren't named, such as most elements' outer s, or in no orbital, as between the atoms. Most metals' empty p shells aren't projected on, so their neighbours' counts and shares take in part of that weight.", "These states are calculated without spin–orbit coupling, which would split Pt 5d."], "values": {"filled_shells": {"Mo 4d": {"electrons_per_atom": 5.0, "centre_eV": -3.02, "lower_mark_eV": -5.7, "upper_mark_eV": -0.5}, "Pd 4d": {"electrons_per_atom": 9.2, "centre_eV": -2.93, "lower_mark_eV": -5.1, "upper_mark_eV": -0.8}, "Pt 5d": {"electrons_per_atom": 8.9, "centre_eV": -3.77, "lower_mark_eV": -5.8, "upper_mark_eV": -1.0}}, "states_at_the_fermi_level_per_eV_per_atom": 0.87, "mean_states_per_eV_per_atom_in_ranges_from_the_fermi_level": {"−1.5 to 0 eV": 1.2, "−0.3 to 0 eV": 0.89, "0 to 0.3 eV": 0.79, "0 to 1.5 eV": 0.73}, "shares_at_the_fermi_level_percent": {"Pd 4d": 47, "Mo 4d": 28, "Pt 5d": 12, "the rest": 12}, "states_at_the_fermi_level_per_eV_per_atom_of_its_element": {"Mo 4d": 1.48, "Pd 4d": 0.62, "Pt 5d": 0.64}}, "structure": {"cell": {"a": 4.816, "b": 2.758, "c": 6.767, "beta": 90.71}, "sites": [["Mo", "1a", 0, 0, 0], ["Pd", "2m", 0.3248, 0, 0.3287], ["Pd", "2n", 0.165, 0.5, 0.671], ["Pt", "1e", 0.5, 0.5, 0]], "relaxed_in": "r²SCAN", "starting_structure": "a calculated one from the Alexandria database"}, "ground_state": {"method": "r²SCAN", "program": "our DFT code", "energy_above_hull_meV_per_atom": 65, "magnetic_order": "none"}, "notes_on_the_results": {"notes": ["Within 1.5 eV of the Fermi level the density of states, per eV and atom and averaged over about 0.1 eV, is highest (1.52) at −0.50 eV. Within 1.5 eV of the Fermi level it is lowest (0.42) at the upper end of that range."]}, "run_times": {"this_property": ["Our DFT code, r²SCAN single point with density of states (6 atoms, 624 k-points, 3,360-point k-mesh for the density of states): 27 s on 16 vCPUs (AMD EPYC)."]}}